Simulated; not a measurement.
{"reaction": "[SbCl(OH)₂] + Cl⁻ + H⁺ ⇌ [SbCl₂(OH)(H₂O)]", "what": "Exchange of hydroxide, oxide or water for Cl⁻, and a proton, to give Sb(III) with 2 × chloride, at a net charge of 0", "ligand": {"name": "chloride", "as_a_neutral_molecule": "HCl", "SMILES_without_its_movable_protons,_and_with_its_donors_numbered": "[Cl-:1]"}, "about": "An equilibrium in water at 25 °C and infinite dilution, of the sort that decides what wet etches, cleans and polishes dissolve and keep in solution. A complex here has one central atom, and is given in its lowest form found, with whatever number of bound waters that has. Ions and ligands are crossed to fill series, so many of these species would really precipitate, polymerise or react further, or form too slowly to be seen, and none of that is considered.", "series": ["Exchange of hydroxide, oxide or water for Cl⁻, and a proton, to give M(III) with 2 × chloride, at a net charge of 0", "Exchange of hydroxide, oxide or water for L, with a charge of −1, and a proton, to give Sb(III) with 2 × L, at a net charge of 0", "Exchange of hydroxide, oxide or water for Cl⁻, and a proton, to give Sb(III) with n × chloride, at a net charge of 0", "Exchange of hydroxide, oxide or water for Cl⁻, and a proton, to give Sb(III) with 2 × chloride, at a net charge of q"], "method": {"solvent": "There are two models of the water, both inside a continuum. The fuller one gives each solute 12 explicit outer waters, beyond any that are bound to its centre. The other has no outer waters. The continuum has no hydrogen bonds, and hydrates small or highly charged ions too weakly, so without outer waters a reaction that neutralises charge is often too favourable by many powers of ten.", "structures": "The learned potential OrbMol-v2, with a cheap continuum and corrections from DFT, searched the number of bound waters, the donors, the protons' places, the shape and the conformation. The lowest forms were then relaxed in B3LYP-D4 by PySCF, in C-PCM water with SMD's radii, with def2-SVP on H to F, def2-TZVP on heavier atoms (less the main groups' f functions), and diffuse functions on N, chalcogens and halogens. They were ranked by their free energy in ωB97M-V, the main method, less 8 kJ/mol for each bound water, which is our estimate of its gain from outer waters. The lowest was given outer waters, as were any close second and any likely form with one or two more bound waters, which may last only among outer ones. The lowest of those was then taken, by that method and the potential's vibrations, or by DFT's own where those were in doubt. It's used in every method. The model with no outer waters uses the form from which that cluster was begun, which needn't be its own lowest. Except under its clusters, a species is described below as it is with no outer waters.", "outer_waters": "The learned potential searched about 250 arrangements of the outer waters on that form, and B3LYP-D4 relaxed the whole of the likeliest cluster in which the solute keeps its protons and ligands. Its vibrations are from one-sided differences of DFT's forces, less the potential's estimate of their anharmonic error. A solute X has the chemical potential of X(H₂O)₁₂, less that of (H₂O)₁₂ at a twelfth of the liquid's concentration. One minimum so stands for the liquid's many arrangements. Bound waters may come off as it relaxes, which leaves more than 12 outer ones, and those further ones are subtracted at water's own chemical potential. The solute's conformation isn't searched again among the waters, so it may keep an inner hydrogen bond that they would really open. A free ligand, or an ion with only water's ligands, usually has the mean of two or three independent searches. Any CCSD(T) value with outer waters is ωB97M-V's, plus what CCSD(T) changes in the reaction without them, in which each proton is for this counted as H₃O⁺ less H₂O. There is none if a species has another form among the waters.", "free_energies": "All methods share the terms for nuclear motion: a rigid rotor with B3LYP-D4's unscaled harmonic vibrations, from differences of its forces, with Grimme's free-rotor entropy for modes under about 100 cm⁻¹. Small imaginary wavenumbers, which waters' nearly free turns often give, count as real. The terms include the spin's multiplicity and the symmetry number, which for a complex and its clusters is that of its donors on the nearest ideal polyhedron, halved if it's chiral and its ligand isn't. A linear complex has the whole molecule's, if that is larger. Other forms, conformers and orbital degeneracy aren't counted. Solutes are at 1 mol/L, and water is the pure liquid.", "energies": "Final energies are single points by PySCF, in the def2-TZVPD basis with density fitting, in SMD's continuum of water at 25 °C, with SMD18's radii for Br and I and at least 2 Å for each metal. Elements past Kr have def2's scalar-relativistic core potentials, and there is no other relativity, no spin–orbit coupling and no counterpoise correction. The second continuum is C-PCM, with 1.2 times the van der Waals radii (1.32 Å for H, and at least 2.4 Å for metals) and no surface tensions. The values in a vacuum are on the same structures. There most ions with two or more negative charges don't bind their last electrons, which only the basis holds in. CCSD(T) is a composite estimate of its basis limit in a vacuum, with ωB97M-V's solvation energy added: Hartree–Fock in quadruple zeta, MP2's correlation extrapolated from triple and quadruple zeta (both by PySCF), and Psi4's DLPNO-CCSD(T) less its local MP2 in triple zeta, with its normal cut-offs, but for a tight one on pairs and looser ones on triples. The bases are jun-cc-pV(n+d)Z for H, B to F and Al to Cl, cc-pwCVnZ for the d block, and aug-cc-pwCVnZ less its highest diffuse shell for the heavier p block, with core potentials from Cu on. The d block's outer cores and the heavier p block's d shells are correlated, and other cores are frozen. On 14 small reactions of ours, the local approximation was 0.014 eV (0.6% of their mean size) from canonical CCSD(T) on average, and at most 0.04 eV (3%), and bound every complex a little too weakly.", "water": "With outer waters, a water molecule's chemical potential is the step from (H₂O)₁₂ to (H₂O)₁₃, by the means of about 16 searches of each. Without them, it's that of one molecule in the continuum, at 55.34 mol/L.", "protons": "With outer waters, the proton's chemical potential is calculated, as the step from (H₂O)₁₂ to H⁺(H₂O)₁₂. Without them it isn't calculated: its hydration free energy is −1112.5 kJ/mol, which Tissandier and colleagues derived from measurements (as given by Kelly, Cramer and Truhlar, J. Phys. Chem. B 111, 408).", "properties": "Charges, spins and Wiberg's bond orders are of ωB97M-V's orbitals in SMD, in intrinsic atomic orbitals that are built on the free atoms' Hartree–Fock orbitals. The frontier levels are that calculation's too, where the lowest empty one is often a diffuse state, and the dipole is about the centre of mass.", "tests": "Of 464 species that were searched again with twice the starts, 13 came out over 14 kJ/mol lower with outer waters, which is 2.5 powers of ten in a constant, and 13 as much higher. The largest fall was 25 kJ/mol. Of 925 searches of outer waters on ions that had several, 1 ended over 25 kJ/mol above their middle one, or the lower of two. Such a stray is left out, but wouldn't be noticed in a complex with a ligand, which nearly always has only one. In 189 reactions with no outer waters, ωB97M-V/def2-QZVPPD was 2.9 kJ/mol from the main method on average (4.2% of their free energies' mean size). In 189 reactions with no outer waters, ωB97M-V by Psi4 was 0.9 kJ/mol from the main method on average (1.3% of their free energies' mean size).", "runs": "The runs below include those on rival forms, whose warnings needn't apply to the forms that are used."}, "results": [{"model": "with 12 outer waters", "equation": "[SbCl(OH)₂] + Cl⁻ + H⁺ ⇌ [SbCl₂(OH)(H₂O)]", "known_error": "We found too few measured constants of this sort to check it. As a rough guide, this is the check of our binding constants. Against 553 binding constants that were measured, or follow from measured constants, ωB97M-V's values with 12 outer waters were 2.5 powers of ten off on average (50% of their mean size), with a mean error of +1.8.", "scatter": "Independent searches of one solute's outer waters scatter by about 6 kJ/mol, which here is a standard deviation of about 1.5 in the value.", "log₁₀ K of exchange": {"ωB97M-V": 0.8, "PBE0-D3(BJ)": 0.3, "r²SCAN-D4": -0.1, "CCSD(T)": 1.8}, "agreement": "The 4 methods differ in sign, and span 1.9. They share the structures and the model of the water, whose errors aren't in that spread."}, {"model": "with no outer waters", "equation": "[SbCl(OH)₂] + Cl⁻ + H⁺ ⇌ [SbCl₂(OH)(H₂O)]", "known_error": "We found too few measured constants of this sort to check it. As a rough guide, this is the check of our binding constants. Against 553 binding constants that were measured, or follow from measured constants, ωB97M-V's values with no outer waters were 9.3 powers of ten off on average (185% of their mean size), with a mean error of +9.3.", "log₁₀ K of exchange": {"ωB97M-V": 4.8, "PBE0-D3(BJ)": 8.7, "r²SCAN-D4": 7.8, "LC-ωPBE-D3(BJ)": 7.2, "CCSD(T)": 7.4}, "agreement": "The 5 methods agree in sign, and span 3.9, or 81% of ωB97M-V's value. They share the structures and the model of the water, whose errors aren't in that spread.", "in_another_continuum": {"ωB97M-V in C-PCM": 2.4}}], "free_energy's_parts_kJ_per_mol": {"ωB97M-V energy in a vacuum": -1469.9, "ωB97M-V SMD solvation": 261.9, "the protons' cited hydration": 1112.5, "B3LYP-D4 nuclear motion, with spin and symmetry": 68.0, "total with no outer waters": -27.4, "ωB97M-V change to the model with outer waters": 23.0, "total with 12 outer waters": -4.4}, "species": [{"species": "[SbCl(OH)₂]", "spin": "singlet", "coordination_number": 3, "shape": "trigonal pyramidal", "bonds_to_the_centre": [{"donor": "Cl", "B3LYP-D4_lengths_Å": [2.468], "ωB97M-V_bond_orders": [0.71]}, {"donor": "OH", "B3LYP-D4_lengths_Å": [2.001, 2.001], "ωB97M-V_bond_orders": [0.74, 0.74]}], "ωB97M-V_charges_e": {"Sb": 1.55, "Cl": -0.51, "OH, on average": -0.52}, "most_positive_proton": {"on": "O", "ωB97M-V_charge_e": 0.398, "B3LYP-D4_bond_length_Å": 0.974}, "ωB97M-V_levels_eV": {"highest filled": -10.356, "lowest empty": 0.586}, "ωB97M-V_dipole_D": 3.06, "ωB97M-V_SMD_solvation_energy_kJ_per_mol": -78.2, "CCSD_T1_diagnostic": 0.015, "B3LYP-D4_zero_point_energy_kJ_per_mol": 69.5, "symmetry_number": 1, "searched": {"relaxations by the learned potential": 264, "constitutions ranked by DFT": 6, "forms that DFT began to relax": 7}, "other_forms": [{"form": "[SbCl(OH)₂(H₂O)]", "spin": "singlet", "shape": "seesaw", "donors": {"Cl": 1, "OH": 2, "H₂O": 1}, "free_energy_above_it_with_no_outer_waters_kJ_per_mol": {"ωB97M-V": 4.0, "PBE0-D3(BJ)": 4.5, "r²SCAN-D4": 0.9, "LC-ωPBE-D3(BJ)": 7.2}}], "forms_compared_with_outer_waters": {"about": "Each is from its own search, and as DFT left it. Their free energies are by ωB97M-V and the learned potential's vibrations, and are unsure by about 10 kJ/mol. ", "forms": [{"form": "[SbCl(OH)₂]", "spin": "singlet", "shape": "trigonal pyramidal", "donors": {"Cl": 1, "OH": 2}, "free_energy_kJ_per_mol": 0}, {"form": "[SbCl(OH)₂(H₂O)]", "spin": "singlet", "shape": "seesaw", "donors": {"Cl": 1, "OH": 2, "H₂O": 1}, "free_energy_kJ_per_mol": 2}]}, "its_clusters_with_outer_waters": [{"hydrogen_bonds_given_to_the_outer_waters": 2, "hydrogen_bonds_taken_from_them": 3, "ωB97M-V_charge_on_them_e": -0.03, "B3LYP-D4_bonds_to_the_centre_Å": {"Cl": [2.463], "OH": [1.988, 2.006]}, "ωB97M-V_chemical_potential_less_that_with_no_outer_waters_kJ_per_mol": 15.9}]}, {"species": "Cl⁻", "spin": "singlet", "ωB97M-V_most_negative_donor's_charge_e": -1.0, "ωB97M-V_levels_eV": {"highest filled": -8.9, "lowest empty": 2.17}, "ωB97M-V_dipole_D": 0.0, "ωB97M-V_SMD_solvation_energy_kJ_per_mol": -269.7, "CCSD_T1_diagnostic": 0.0066, "B3LYP-D4_zero_point_energy_kJ_per_mol": 0.0, "symmetry_number": 1, "its_clusters_with_outer_waters": [{"hydrogen_bonds_given_to_the_outer_waters": 0, "hydrogen_bonds_taken_from_them": 4, "ωB97M-V_charge_on_them_e": -0.25, "ωB97M-V_chemical_potential_less_that_with_no_outer_waters_kJ_per_mol": -32.2}, {"hydrogen_bonds_given_to_the_outer_waters": 0, "hydrogen_bonds_taken_from_them": 4, "ωB97M-V_charge_on_them_e": -0.27, "ωB97M-V_chemical_potential_less_that_with_no_outer_waters_kJ_per_mol": -30.5}, {"hydrogen_bonds_given_to_the_outer_waters": 0, "hydrogen_bonds_taken_from_them": 4, "ωB97M-V_charge_on_them_e": -0.26, "ωB97M-V_chemical_potential_less_that_with_no_outer_waters_kJ_per_mol": -31.9}]}, {"species": "[SbCl₂(OH)(H₂O)]", "spin": "singlet", "coordination_number": 4, "shape": "seesaw", "opposite_each_other": ["Cl and H₂O"], "bonds_to_the_centre": [{"donor": "Cl", "B3LYP-D4_lengths_Å": [2.451, 2.509], "ωB97M-V_bond_orders": [0.74, 0.66]}, {"donor": "OH", "B3LYP-D4_lengths_Å": [2.004], "ωB97M-V_bond_orders": [0.74]}, {"donor": "H₂O", "B3LYP-D4_lengths_Å": [2.553], "ωB97M-V_bond_orders": [0.18]}], "ωB97M-V_charges_e": {"Sb": 1.43, "Cl, on average": -0.51, "H₂O": 0.11, "OH": -0.51}, "most_positive_proton": {"on": "O", "ωB97M-V_charge_e": 0.429, "B3LYP-D4_bond_length_Å": 0.972}, "ωB97M-V_levels_eV": {"highest filled": -9.901, "lowest empty": 0.371}, "ωB97M-V_dipole_D": 8.53, "ωB97M-V_SMD_solvation_energy_kJ_per_mol": -85.9, "CCSD_T1_diagnostic": 0.0136, "B3LYP-D4_zero_point_energy_kJ_per_mol": 100.8, "symmetry_number": 0.5, "searched": {"relaxations by the learned potential": 264, "constitutions ranked by DFT": 10, "forms that DFT began to relax": 8}, "other_forms": [{"form": "[SbCl₂(OH)(H₂O)₂]", "spin": "singlet", "shape": "square pyramidal", "donors": {"Cl": 2, "OH": 1, "H₂O": 2}, "free_energy_above_it_with_no_outer_waters_kJ_per_mol": {"ωB97M-V": 9.2, "PBE0-D3(BJ)": 9.1, "r²SCAN-D4": 6.8, "LC-ωPBE-D3(BJ)": 12.0}}, {"form": "[SbCl₂(OH)]", "spin": "singlet", "shape": "trigonal pyramidal", "donors": {"Cl": 2, "OH": 1}, "free_energy_above_it_with_no_outer_waters_kJ_per_mol": {"ωB97M-V": -3.2, "PBE0-D3(BJ)": -3.3, "r²SCAN-D4": 0.3, "LC-ωPBE-D3(BJ)": -6.4}}], "B3LYP-D4_harmonic_wavenumbers_cm⁻¹": "61 74 99 124 160 167 187 220 252 288 414 508 550 863 1573 3735 3758 3814", "B3LYP-D4_atoms_Å": "Sb 0.000 0.000 0.000; Cl 1.222 -2.188 0.118; Cl -1.417 -0.579 1.914; O -1.675 1.905 -0.287; O -1.240 -0.746 -1.386; H -1.124 -1.704 -1.504; H -2.481 1.605 -0.742; H -1.292 2.578 -0.874", "forms_compared_with_outer_waters": {"about": "Each is from its own search, and as DFT left it. Their free energies are by ωB97M-V and the learned potential's vibrations, and are unsure by about 10 kJ/mol. ", "forms": [{"form": "[SbCl₂(OH)(H₂O)]", "spin": "singlet", "shape": "seesaw", "donors": {"Cl": 2, "H₂O": 1, "OH": 1}, "free_energy_kJ_per_mol": 0}, {"form": "[SbCl₂(OH)(H₂O)₂]", "spin": "singlet", "shape": "square pyramidal", "donors": {"Cl": 2, "OH": 1, "H₂O": 2}, "free_energy_kJ_per_mol": 1}]}, "its_clusters_with_outer_waters": [{"hydrogen_bonds_given_to_the_outer_waters": 3, "hydrogen_bonds_taken_from_them": 4, "ωB97M-V_charge_on_them_e": 0.04, "B3LYP-D4_bonds_to_the_centre_Å": {"Cl": [2.427, 2.626], "OH": [2.0], "H₂O": [2.388]}, "ωB97M-V_chemical_potential_less_that_with_no_outer_waters_kJ_per_mol": 14.4}], "the_first_cluster's_B3LYP-D4_atoms_Å": "Sb 0.000 0.000 0.000; Cl 2.022 -1.457 0.827; Cl -0.456 0.695 2.280; O -2.039 1.123 -0.531; O -1.218 -1.575 0.196; H -1.087 -2.243 -0.537; H -2.541 0.591 -1.223; H -1.851 1.999 -0.976; O -3.783 -1.425 1.175; H -2.870 -1.472 0.797; H -3.910 -0.468 1.382; O -1.680 3.364 -1.951; H -2.350 3.092 -2.630; H -2.041 4.166 -1.543; O -5.395 -1.435 -1.034; H -4.854 -1.534 -0.209; H -5.559 -2.338 -1.343; O -3.545 2.297 -3.642; H -3.550 1.378 -3.275; H -3.286 2.201 -4.571; O -3.951 1.321 1.468; H -4.761 1.663 1.059; H -3.267 1.377 0.761; O -0.843 -3.491 -1.654; H 0.142 -3.534 -1.729; H -1.109 -4.261 -1.092; O -3.486 -3.014 3.372; H -3.697 -2.426 2.603; H -4.120 -3.744 3.313; O -1.468 -5.420 0.188; H -1.352 -4.807 0.960; H -2.400 -5.685 0.212; O -3.407 -0.150 -2.410; H -2.892 -0.854 -2.881; H -4.171 -0.616 -1.987; O 1.900 -3.447 -1.711; H 2.049 -2.814 -0.978; H 2.272 -3.010 -2.493; O -1.964 -2.075 -3.678; H -2.506 -2.640 -4.249; H -1.601 -2.677 -2.982; O -1.030 -3.564 2.153; H -1.866 -3.445 2.660; H -1.011 -2.792 1.544"}], "run_times": ["a search by a learned potential (OrbMol-v2, with a cheap continuum), with single points by B3LYP-D4 in C-PCM water in PySCF, 3 runs (3 to 11 atoms): 18 to 72 s each on 8 vCPUs (AMD EPYC).", "relaxation of the likeliest forms by B3LYP-D4 in C-PCM water, in PySCF, 2 runs (3 to 9 atoms): 17 to 205 s each on 4 vCPUs (AMD EPYC).", "a search by a learned potential (OrbMol-v2, with a cheap continuum), with single points and forces by B3LYP-D4 in C-PCM water in PySCF, 2 runs (11 to 12 atoms): 76 to 102 s each on 8 vCPUs (AMD EPYC, Intel Xeon).", "relaxation of the likeliest forms by B3LYP-D4 in C-PCM water, in PySCF, 3 runs (11 to 12 atoms): 86 to 227 s each on 8 vCPUs (AMD EPYC, Intel Xeon).", "vibrations by B3LYP-D4 in C-PCM water, in PySCF, 6 runs (3 to 11 atoms): 5 to 304 s each on 4 vCPUs (AMD EPYC, Intel Xeon).", "def2-TZVPD single points in PySCF, in four functionals in SMD water, and in ωB97M-V also in C-PCM and a vacuum, 12 runs (1 to 11 atoms): 9 to 179 s each on 4 vCPUs (AMD EPYC, Intel Xeon).", "a search for forms with more bound waters by a learned potential (OrbMol-v2, with a cheap continuum), with single points by B3LYP-D4 in C-PCM water in PySCF (12 atoms): 34 s on 8 vCPUs (AMD EPYC).", "a search of outer waters by a learned potential (OrbMol-v2, with a cheap continuum), 8 runs (37 to 48 atoms): 419 to 743 s each on 32 vCPUs (AMD EPYC).", "relaxation with outer waters by B3LYP-D4 in C-PCM water, in PySCF, 8 runs (37 to 48 atoms): 310 to 1,016 s each on 16 vCPUs (AMD EPYC, Intel Xeon).", "def2-TZVPD single points in PySCF, in three functionals in SMD water, 5 runs (42 to 48 atoms): 510 to 976 s each on 16 vCPUs (AMD EPYC, Intel Xeon).", "vibrations with outer waters by B3LYP-D4 in C-PCM water, in PySCF, 5 runs (37 to 44 atoms): 642 to 2,126 s each on 32 vCPUs (AMD EPYC).", "single point by B3LYP-D4 in C-PCM water, in PySCF (1 atoms): 11 s on 4 vCPUs (AMD EPYC).", "def2-TZVPD single points in PySCF, in three functionals in SMD water, 3 runs (37 atoms): 535 to 639 s each on 8 vCPUs (AMD EPYC, Intel Xeon)."]}